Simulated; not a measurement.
{"formula": "TlMnTeO6", "space_group": "P312", "property": "magnetic ground state among collinear orders", "method": {"name": "r²SCAN", "program": "dft", "known_error": "On oxides and halides that come out as metals without a U in our tests, it told rightly whether a magnet has a net moment or is an antiferromagnet in 25 of 44, and gave moments to 32 of 38 that have no magnetic order. Its competing phases and elements may have used any of our builds. Put on one zero, their energies agreed within 0.13 meV per atom in nine of ten, but about one magnetic run in fifty ended in another state."}, "notes": ["The moments are spins alone, and a site's is that within a sphere whose radius is about 0.4 of its atom's shortest bond.", "The values with spin–orbit coupling rest on a further run, with no atom moved and the spins started along c. All the others leave it out.", "The polarisation is averaged over about 0.1 eV.", "Moments that are too large can reverse the polarisation's sign, as they do in iron.", "In our tests r²SCAN made most magnetic metals' net moments too large, a few by over half. A weak moment can be several times too large, and even a large one may not be real.", "Without a U, r²SCAN can turn an insulating oxide or halide with moments into a metal."], "caution": "Some of these results are doubtful; see the notes after them.", "structure": {"cell": {"a": 5.099, "c": 5.194}, "sites": [["Tl", "1a", 0, 0, 0], ["Mn", "1d", "1/3", "2/3", 0.5], ["Te", "1f", "2/3", "1/3", 0.5], ["O", "6l", 0.0055, 0.3824, 0.705]], "relaxed_in": "r²SCAN", "starting_structure": "a calculated one from the Alexandria database"}, "values": {"magnetic_order": "ferromagnetic", "kind_of_order_is_decided_in_this_method": true, "net_moment_μB_per_formula_unit": 2.27, "magnetisation_T": 0.23, "site_moments_μB": {"Tl": -0.16, "Mn": 2.38}, "spin_polarisation_at_fermi_level_percent": 11, "with_spin_orbit": {"sizes_of_spin_moments_μB": {"Tl": 0.15, "Mn": 2.38}, "net_spin_moment_μB_per_formula_unit": 2.3}, "without_it_on_the_same_k_points": {"sizes_of_spin_moments_μB": {"Tl": 0.15, "Mn": 2.38}, "net_spin_moment_μB_per_formula_unit": 2.3}, "list_of_orders": [{"order": "parallel spins", "energy_meV_per_magnetic_atom": 0}, {"order": "spins opposed in 2/3 of the Mn–Mn pairs at 5.11 Å and none at 5.16 Å", "energy_meV_per_magnetic_atom": 2.3}, {"order": "spins opposed in 2/3 of the Mn–Mn pairs at 5.11 Å and all at 5.16 Å", "energy_meV_per_magnetic_atom": 12.1}, {"order": "spins opposed in none of the Mn–Mn pairs at 5.11 Å and all at 5.16 Å", "energy_meV_per_magnetic_atom": 15.0}]}, "ground_state": {"method": "r²SCAN", "program": "dft", "energy_above_hull_meV_per_atom": 34}, "notes_on_the_results": {"notes": ["By their coarse meshes of k-points, the list's energies can be several meV off.", "The crystal's relaxation began in space group C2 with 9 atoms in the primitive cell, and ended within 0.03 Å of the higher symmetry of space group P312.", "This is the lowest state found from 16 collinear starts. The list's distances and energies, per Mn, are from rougher runs with fewer k-points, on one structure close to the final one. With the two compared states relaxed and with the full k-points, the best other state lies 5.5 meV per Mn higher."]}}